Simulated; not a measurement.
{"formula": "C4H6DyFO6", "space_group": "C2/m", "property": "band gap under pressure", "method": {"name": "r²SCAN+rVV10, from cells of slightly less and more volume with the shape and atoms relaxed, at 0 K", "program": "our DFT code", "known_error": "In our tests of r²SCAN on nine mostly stiff crystals without moments, the gap's dE/d ln V was on average 1.0 eV from the measured one and its dE/dP 7 meV per GPa, though a soft crystal's error per GPa can be many times that; none of those tests used our PAW files with 4f in the core."}, "notes": ["Its molecules, chains or layers are only weakly bound to one another, so the modulus, and any slope per GPa, is rough.", "With 4f held in the core, the band edges are those of the other electrons, and the real crystal may have a 4f level between them.", "The remaining notes are on the crystal's structure and ground state.", "Dy is calculated as trivalent, with its 4f electrons held in the core, so their moment and levels are left out. Its PAW file is pslibrary's, regenerated with an added f projector that was set by agreement with VASP.", "The gap in r²SCAN+rVV10 is usually too narrow, but the 4f levels that are left out, above all Pr's and Tb's, can really lie inside a wide gap, and make the real one narrower still."], "caution": "Some of these results are doubtful; see the notes after them.", "values": {"gap_slope_with_pressure_meV_per_GPa": -97.0, "gap_slope_with_log_volume_eV": 2.72, "least_direct_gap_slope_with_log_volume_eV": 1.18, "hydrostatic_bulk_modulus_GPa": 28.0}, "structure": {"cell": {"a": 9.018, "b": 9.714, "c": 8.809, "beta": 119.22}, "sites": [["Dy", "4i", 0.1003, 0, 0.2358], ["H", "8j", 0.0504, 0.3906, 0.242], ["H", "8j", 0.1223, 0.3359, 0.9596], ["H", "8j", 0.1698, 0.078, 0.5835], ["C", "8j", 0.0872, 0.3752, 0.8301], ["C", "8j", 0.1324, 0.2707, 0.7319], ["O", "4i", 0.2067, 0, 0.5399], ["O", "4i", 0.3257, 0, 0.1594], ["O", "8j", 0.079, 0.1492, 0.7211], ["O", "8j", 0.2206, 0.3088, 0.6652], ["F", "4g", 0, 0.1312, 0]], "relaxed_in": "r²SCAN+rVV10", "starting_structure": "a measured one from the Crystallography Open Database"}, "ground_state": {"method": "r²SCAN+rVV10", "program": "our DFT code", "energy_above_hull_meV_per_atom": 127, "band_gap_eV": 5.27, "magnetic_order_without_4f_moments": "none"}, "notes_on_the_results": {"notes": ["With 2% less and more volume (steps of 0.02 in ln V), and the shape and atoms relaxed, the pressure changes by +0.61 and −0.51 GPa, which is a bulk modulus of 28.0 GPa. Each 1% of volume changes a by 0.24%, b by 0.03% and c by 0.40%, and the angles too.", "The r²SCAN+rVV10 gap changes by −55 meV when squeezed and by +54 meV when stretched, so dE/d ln V is 2.72 eV and dE/dP is −97.0 meV per GPa.", "The least direct gap changes by −26 meV when squeezed and by +21 meV when stretched, so its dE/d ln V is 1.18 eV and its dE/dP is −42.0 meV per GPa.", "Its elastic constants didn't settle whether the structure is mechanically stable, and these results are for it with its symmetry kept.", "The remaining notes are on the crystal's structure and ground state.", "Its volume ends 6% smaller than in the measured structure from which it began. The calculation leaves out thermal and zero-point expansion."]}, "run_times": {"this_property": ["Our DFT code, r²SCAN+rVV10 relaxation in a fixed cell, 7 runs (36 atoms, 128 k-points): from 21 s (4 steps) to 1.7 min (9 steps) on 16 vCPUs, summing to 4.7 min.", "Our DFT code, r²SCAN+rVV10 single point with band energies, 3 runs (36 atoms, 32 k-points): from 8 s (bands at 50 k-points) to 18 s (bands at 56 k-points) on 16 vCPUs, summing to 36 s.", "Together these used 84 vCPU-minutes."]}}